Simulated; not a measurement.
{"material": "amorphous Si₉₂Mg₈ oxynitride with 21% N", "family": "silicate, aluminate and oxynitride glasses", "design": {"Al": 0, "Mg": 8, "Sr": 0, "La": 0, "Y": 0, "Sc": 0, "Ta": 0, "Ti": 0, "nitrogen": 21}, "nominal_atomic_percent": {"Si": 33.61, "Mg": 2.92, "O": 50.14, "N": 13.33}, "method": "A learned potential (a NEP fitted to r²SCAN) cooled 16 melts of about 401 atoms from 4215 K at 7 K/ps in LAMMPS. Anions were kept from pairing in the melts, and any percentage of N in the name is of the anions. The densities and neighbours are the potential's, at 300 K, over the 16 that stayed amorphous. The mean coordination counts the anions around a cation, which lie within 2.7 Å of Mg and 2.1 Å of Si, or 0.1 Å more for nitrogen. The neighbours are counted in the same way. The rest are means over small cells, which the potential quenched faster. r²SCAN in the DFT code relaxed the atoms without spin, in a cell whose volume the potential had set, and HSE06 was run on the result. A gap lies between a cell's highest filled and lowest empty levels at Γ, so tail and defect states count. The formation energy is from the elements' crystals and O₂ and N₂ molecules, with no correction. The quench is many orders of magnitude faster than any real melt's, and the glass has no hydrogen or pores, so a deposited film may be denser or lighter. This composition may crystallise, unmix or lose nitrogen when it is really melted.", "check_against_measurements": {"summary": "This method's density was compared with 56 measurements on bulk silicate, aluminate and oxynitride glasses, of which 23 were new after the potential's last refit. It was 4% low on average and 11% low at worst, in the only glass with Ta, and a change between two glasses was off by 3.7% (root mean square). Only one glass had Ti, and every one with nitrogen also had Mg, Sr, Sc, Y or La. The number density is the same quantity over the known mean mass, so it has the same errors. No deposited film was compared, and nor was any gap, formation energy or coordination number.", "properties": {"density": {"bar": "met", "least_change_taken_as_resolved": "8%"}, "number density": {"bar": "met", "least_change_taken_as_resolved": "8%"}}}, "density_g_per_cm3": {"mean": 2.467, "standard_error": 0.01}, "atoms_per_nm3": {"mean": 74.138, "standard_error": 0.307}, "mean_coordination": {"mean": 4.042, "standard_error": 0.003}, "formation_energy_ev_per_atom": {"mean": -2.446, "standard_error": 0.008}, "r2scan_gap_ev": {"mean": 4.222, "standard_error": 0.125}, "hse06_gap_ev": {"mean": 5.198, "standard_error": 0.134}, "each_glass_density_g_per_cm3": [2.484, 2.5, 2.47, 2.516, 2.392, 2.492, 2.453, 2.468, 2.5, 2.452, 2.39, 2.526, 2.47, 2.468, 2.485, 2.405], "neighbours": {"Mg": {"O": {"number": 3.362, "distance_angstrom": 2.124}, "N": {"number": 1.154, "distance_angstrom": 2.165}}, "Si": {"O": {"number": 2.897, "distance_angstrom": 1.634}, "N": {"number": 1.104, "distance_angstrom": 1.731}}}, "small_cells": {"asked": 6, "relaxed": 6, "with_hse06": 6, "whose_relaxation_ended_early": 0, "with_crystalline_order": 0}, "run_times": ["a learned potential's quench at 7 K/ps in LAMMPS, 4 melts to a run, 4 runs (398 to 402 atoms): 4,568 to 5,659 s each on 4 vCPUs (AMD EPYC).", "a learned potential's quench of 6 small cells in LAMMPS (77 atoms): 250 s on 4 vCPUs (AMD EPYC).", "r²SCAN relaxation, 6 runs (76 to 82 atoms): 13 to 81 s each on 16 vCPUs (AMD EPYC, Intel Xeon).", "r²SCAN single point, 6 runs (76 to 82 atoms): 5 to 17 s each on 16 vCPUs (AMD EPYC, Intel Xeon).", "HSE06 single point, 6 runs (76 to 82 atoms): 21 to 45 s each on 16 vCPUs (AMD EPYC, Intel Xeon)."]}